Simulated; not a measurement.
{"film": "amorphous In–Ga oxide (In:Ga = 3:1)", "defect": "one H in an oxygen vacancy", "method": "Plane-wave PAW DFT in VASP 6.6.1, with the potentials In_d, Ga_d_GW, Zn, O and H, at 450 eV, in a periodic amorphous cell of about 72 metal atoms, made self-consistent at the one k-point (¼, ¼, ¼). Each run begins with a rough one in PBEsol, which in a charged cell gives a BRMIX warning, as it starts from neutral atoms. Every run is a single point at a structure that r²SCAN relaxed in our DFT code, in a cell that a learned potential had quenched. A defect's structure is a minimum from a search about one site. It needn't be the lowest there, nor its charge the stable one. The cell has one defect for about 100 O, and a uniform background cancels any charge. Its O are matched to the perfect film's by the least movement, which also names any vacant site, and a distance from the defect is from the nearest of that site and its H. r²SCAN and LAK are meta-GGAs, and HSE06 is a screened hybrid. A shift is a core electron's binding energy, as XPS sees it, less its element's mean in the perfect cell. An initial-state shift has no hole, and is that of the depth of r²SCAN's 1s level, for the metals too. A shift with the hole comes from the cost in total energy of taking an electron from one atom's O 1s, In 3d, Ga 2p or Zn 2p shell and out of the cell, while the valence electrons relax, without spin, and the atoms and the other core electrons are held. That cost less the 1s level's depth is set against its mean over eight O, or two atoms of that metal, drawn at random from the perfect cell, and the difference is added to the initial-state shift. A defect's cell is aligned with the perfect one on the levels of the half of the atoms that lie furthest from the defect. The atoms described are any hydroxyl's O, the nearest metal to any H on metal and, where electrons are trapped, the nearby metal or pair of metals whose spheres gain most s electrons in r²SCAN. Beside an H, those must also match the metals that hold the electrons in our DFT code. If that leaves no O or no metal, the most changed one is added, which is that within 4 Å whose 1s level the defect moves most, up or down. In, Ga and Zn count as bonded to O within 2.65, 2.35 and 2.5 Å, and to H within 2.45, 2.2 and 2.25, and H to O within 1.3.", "film's_making": "The film is modelled by 8 cubic, periodic and stoichiometric cells of 180 atoms, with no surface and no hydrogen of their own. A learned potential cooled each from a melt, at 10 K/ps from 1,900 to 700 K, at no pressure. r²SCAN relaxed the cells to zero pressure, though a cube keeps a shear stress of about 1 GPa, and aged them: it put a vacancy (neutral, and +2) or a proton at each O, or a hydride beside each metal atom, relaxed, undid that and relaxed again, and kept any form that was over 0.04 eV lower with no O–O or metal–metal bond. A wider search can still find lower ones. A sputtered or ALD film isn't made so, and its structure may differ.", "known_errors": "An initial-state shift can have the wrong sign beside a defect: in our first 450 or so defects, r²SCAN's hole added 0.4 to 1.0 eV at a hydroxyl, and took 0.3 to 1.0 eV from a metal with trapped electrons, 0.2 ± 0.1 from a hydride's metal and 0.1 ± 0.2 from an O beside a vacancy. Beside a charged defect that was alone, with no free carriers, the shifts would be roughly 0.2 eV higher for each positive charge and lower for each negative one, which can be 100% of them, and that isn't added. The few drawn atoms leave the zero of the shifts with a hole unsure by about 0.04 eV, or 8% of a shift of 0.5 eV. In five defects' cells, a cutoff of 600 eV or four k-points moved r²SCAN's shifts by at most 0.01 eV, or 2% of their mean size. Between gases, such shifts were within about 5% of those of PySCF with all electrons, though each metal had only two or three gases. No larger cell was tried, and no second code has repeated a film.", "lab_check": "Against hydroxyls' measured O 1s shifts in eight crystalline hydroxides and oxyhydroxides, r²SCAN's were 14% (0.16 eV) off on average, mostly too small, which passes our bar of 25%. LAK's and HSE06's were 12% off. In amorphous InGaZnO₄, ZnGa₂O₄ and ZnAl₂O₄, seven separations of O 1s from a metal's line, less the same in that metal's own oxide, were 92% (0.23 eV) off in r²SCAN, which misses that bar, though the sources themselves scatter by 0.1 to 0.3 eV. The shifts of metal–metal bonds in GaSe and InSe had the right sign and were 33% too small, but are too few for a test. No shift at a vacancy or a hydride was checked.", "series": "XPS shifts: single H atoms in oxygen vacancies in amorphous In–Ga oxide (In:Ga = 3:1)", "cell": {"name": "cell 7, site 156, from a later search", "atoms_with_no_defect": "In54 Ga18 O108", "side_Å": 13.26, "film's_density_g/cm³": 6.51}, "charge": "−1", "hydrogen_is": "H on metal", "metals_about_the_vacant_site_in_the_perfect_film": "In4", "atoms_within_4_Å_of_the_defect_or_described_below,_by_their_numbers_in_this_cell,_xyz_in_Å": "the vacant site: 1.06 0.18 -0.72; H 179: 0.00 0.00 0.00; In 20: 1.02 0.11 -2.45; In 19: -1.27 -1.17 -0.21; In 49: 2.84 -1.00 -0.01; In 50: 0.04 0.33 2.30; In 14: 2.40 2.13 -0.68; O 154: 0.17 2.12 1.13; O 163: -1.43 -1.13 1.88; O 165: 2.02 -0.32 1.75; O 126: -1.01 -0.65 -2.42; O 133: 1.47 -2.51 -0.52; O 86: 2.72 1.46 -2.88; O 73: -2.63 1.40 0.83; O 116: 4.17 0.78 -0.35; In 21: -1.41 2.86 -0.08; O 110: 3.61 -1.41 -2.02; O 160: 0.69 3.37 -1.36; O 131: 1.31 -1.66 -3.63; O 166: -3.33 -0.65 -0.70; O 138: -1.59 2.32 -2.04; O 82: -1.76 -2.97 -1.07; O 132: 0.30 1.52 -4.08; In 13: -2.73 0.62 -2.49; O 114: 2.94 2.74 1.37; In 4: 4.49 0.53 -2.43; In 1: 2.31 -3.15 -2.39", "about_this_form": ["In r²SCAN this form's highest filled level lies over the conduction edge or within 0.3 eV of it, so in a larger cell the band may take its electrons.", "Its H is bonded as at charge +1, and metals nearby trap the two further electrons. Except in Ga-rich films with no In, such forms nearly always lie over their site's form at +1 in HSE06, even with the Fermi level at the conduction edge."], "atoms": [{"line": "O 1s of atom 163", "is": "the most changed O within 4 Å", "neighbours_(and_how_many_O_each_metal_has)": "In at 2.07 Å (6 O), In at 2.10 Å (4 O), In at 2.11 Å (5 O)", "from_the_defect_Å": 2.62, "in_the_perfect_film": "In at 2.03 Å (6 O), In at 2.09 Å (5 O), In at 2.16 Å (6 O)", "moved_from_there_Å": 0.42, "initial-state_shift_in_r²SCAN_eV": -0.56, "of_which_the_change_from_the_perfect_film_eV": -0.58, "shift_with_the_hole_eV": {"r²SCAN": -0.73, "LAK": -0.75, "HSE06": -0.78}}, {"line": "In 3d of atom 19", "is": "the nearest metal to an H on metal", "neighbours": "O at 2.06, 2.10, 2.18 and 2.29 Å; H at 1.74 Å; nearest metal In at 3.20 Å", "from_the_defect_Å": 1.74, "in_the_perfect_film": "O at 2.03, 2.10, 2.13, 2.40, 2.45 and 2.51 Å; nearest metal In at 3.29 Å", "moved_from_there_Å": 0.46, "initial-state_shift_in_r²SCAN_eV": -0.29, "of_which_the_change_from_the_perfect_film_eV": -0.69, "shift_with_the_hole_eV": {"r²SCAN": -0.51, "LAK": -0.54, "HSE06": -0.59}}, {"line": "In 3d of atom 20", "is": "a metal with a share of the trapped electrons", "neighbours": "O at 2.15, 2.17, 2.21 and 2.27 Å; nearest metal In at 3.02 Å", "from_the_defect_Å": 1.74, "in_the_perfect_film": "O at 2.06, 2.08, 2.11, 2.14 and 2.16 Å; nearest metal In at 3.24 Å", "moved_from_there_Å": 0.35, "s_electrons_gained_in_r²SCAN": 0.11, "initial-state_shift_in_r²SCAN_eV": 0.36, "of_which_the_change_from_the_perfect_film_eV": 0.31, "shift_with_the_hole_eV": {"r²SCAN": -0.61, "LAK": -0.61, "HSE06": -0.72}}, {"line": "In 3d of atom 14", "is": "a metal with a share of the trapped electrons", "neighbours": "O at 2.13, 2.20, 2.21, 2.25 and 2.33 Å; nearest metal In at 3.02 Å", "from_the_defect_Å": 2.36, "in_the_perfect_film": "O at 2.18, 2.19, 2.20, 2.23, 2.25, 2.35 and 2.58 Å; nearest metal In at 3.08 Å", "moved_from_there_Å": 0.22, "s_electrons_gained_in_r²SCAN": 0.09, "initial-state_shift_in_r²SCAN_eV": 0.23, "of_which_the_change_from_the_perfect_film_eV": 0.05, "shift_with_the_hole_eV": {"r²SCAN": -0.53, "LAK": -0.54, "HSE06": -0.64}}], "other_atoms_within_4_Å": {"columns": "the atom (and its neighbours), its distance from the defect in Å, its initial-state shift in r²SCAN, and the change in that from the perfect film, in eV", "rows": ["In 49 (5 O, was 6 O) 2.24 -0.35 0.23", "In 50 (5 O and 1 H, was 5 O) 2.32 -0.19 0.07", "O 154 (In3, was In4) 2.40 -0.60 -0.14", "O 165 (In3) 2.70 -0.34 0.11", "O 126 (In4) 2.70 -0.01 -0.37", "O 133 (In3, was In4) 2.73 0.10 -0.26", "O 86 (In4) 3.01 -0.05 -0.29", "O 73 (InGa2) 3.09 -0.28 0.09", "O 116 (In4) 3.19 0.06 0.06", "In 21 (6 O) 3.19 -0.06 0.02", "O 110 (In4) 3.27 -0.20 -0.01", "O 160 (In3Ga) 3.27 -0.26 -0.04", "O 131 (In4) 3.46 0.02 -0.20", "O 166 (In3Ga) 3.47 0.26 0.21", "O 138 (In2Ga) 3.47 -0.30 0.01", "O 82 (In4) 3.62 -0.27 0.06", "O 132 (In2Ga2) 3.70 0.72 -0.19", "In 13 (6 O) 3.75 -0.31 0.01", "O 114 (In4) 3.80 0.10 0.05", "In 4 (5 O) 3.85 -0.02 -0.12", "In 1 (6 O) 3.93 0.08 -0.16"]}, "initial-state_shifts_in_r²SCAN_of_the_cell's_107_O": {"mean_change_from_the_perfect_film_of_the_16_within_4_Å_eV": -0.09, "greatest_eV": {"here": 0.86, "at_the_same_sites_in_the_perfect_film": 0.93}, "number_over_+0.8_eV": {"here": 1, "at_the_same_sites_in_the_perfect_film": 2}}, "rough_addition_to_the_shifts_beside_the_defect_if_it_were_alone,_with_no_background_or_free_carriers,_as_a_point_charge_in_the_film's_calculated_static_permittivity_eV": -0.17, "mean_seconds_for_one_hole_on_16_vCPUs,_with_the_last_two_starting_from_r²SCAN's_orbitals": {"the start in PBEsol": 295, "r²SCAN": 627, "LAK": 889, "HSE06": 3079}, "run_times": ["r²SCAN ground state, with core levels and field gradients, in VASP, 2 runs (180 atoms): 654 to 767 s each on 16 vCPUs (AMD EPYC, Intel Xeon).", "single points with a core hole in r²SCAN, then LAK, then HSE06, in VASP, 4 runs (180 atoms): 3,448 to 5,875 s each on 16 vCPUs (AMD EPYC, Intel Xeon).", "LAK ground state, with core levels and field gradients, in VASP (180 atoms): 616 s on 16 vCPUs (AMD EPYC).", "HSE06 ground state, with core levels and field gradients, in VASP (180 atoms): 3,036 s on 16 vCPUs (AMD EPYC)."]}